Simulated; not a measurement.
{"formula": "MoN", "space_group": "Pnma", "property": "surface energy and work function", "of": {"face": "(1 0 0)", "termination": "N, with 2 Mo at 1.50 Å beneath it as cut"}, "method": {"name": "r²SCAN on a slab", "program": "dft", "known_error": "In our r²SCAN tests, work functions were 0.2 eV too low on average and up to 0.7 (37 faces of 16 crystals), and five elements' mean surface energies within 21% of measurement; compounds' are untested."}, "notes": ["The surface stress is rough: in our test on one face of a metal, it went from 0.8 to 1.9 N/m with the mesh and the thickness.", "The cut isn't flat, but goes round some atoms.", "The cut breaks 41.9 Mo–N (2.18 to 2.22 Å) and 14.0 Mo–Mo (2.82 Å) bonds per nm², for the two new faces together.", "The slab is bare and stoichiometric. A learned potential (PET-OMat) chose its cut and starting positions, from which r²SCAN relaxed it. A reconstruction may have been missed, and no other thickness was tried.", "The remaining notes are on the crystal's structure and ground state.", "A measured crystal that otherwise matches it is reported with a distortion to a lower symmetry, which the calculated one lacks."], "structure": {"cell": {"a": 5.617, "b": 2.854, "c": 5.018}, "sites": [["Mo", "4c", 0.0022, 0.25, 0.2221], ["N", "4c", 0.2333, 0.25, 0.582]], "relaxed_in": "r²SCAN", "starting_structure": "a guess, made by putting other elements into a known structure and scaling its cell", "slab": {"atoms": 24, "thickness_A": 16.9, "surface_cell": {"a": 2.85, "b": 5.02, "gamma": 90.0}}}, "values": {"surface_energy_J_per_m2": 2.76, "work_function_eV": 5.3, "tensile_surface_stress_averaged_over_directions_N_per_m": -0.8, "outer_atoms_move_out_from_slab_middle_A": {"N": -0.46}}, "measured": ["Measured on MoN (phase not stated): work function 5.33 eV (capacitor top electrode material)."], "ground_state": {"method": "r²SCAN", "program": "dft", "energy_above_hull_meV_per_atom": 30, "magnetic_order": "none"}, "notes_on_the_results": {"notes": ["Another cut of this face gives 2.81 J/m²."]}, "run_times": {"this_property": ["The learned potential PET-OMat, first guess at the structure, which DFT may not use (8 atoms): 11 s on 4 vCPUs (AMD EPYC).", "The learned potential PET-OMat, screening and relaxations of candidate slabs, 4 runs (at most 112 atoms): from 41 s (1 face) to 3.9 min (13 faces) on 16 vCPUs (AMD EPYC), summing to 6.6 min.", "r²SCAN relaxation in a fixed cell, 5 runs (cell with vacuum): from 37 s (24 atoms, 65 k-points, 5 steps) to 1.7 min (48 atoms, 49 k-points, 9 steps) on 16 vCPUs (Intel Xeon), summing to 4.7 min.", "r²SCAN single point, 8 runs: from 5 s (8 atoms, 2,508 k-points) to 99 s (48 atoms, 100 k-points, cell with vacuum) on 16 vCPUs, summing to 5.2 min.", "Together these used 4.4 vCPU-hours.", "These runs were for 5 cuts of its faces together."]}}